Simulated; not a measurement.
{"formula": "Sb3Se4", "space_group": "C2/m", "property": "relaxed structure and formation energy", "method": {"name": "r²SCAN+rVV10", "program": "dft", "known_error": "On layered crystals in our tests, it missed measured formation enthalpies by 0.08 eV per atom and volumes by 1.9% on average. Its competing phases and elements may have used any of our builds. Put on one zero, their energies agreed within 0.13 meV per atom in nine of ten, but about one magnetic run in fifty ended in another state."}, "notes": ["The values with spin–orbit coupling rest on a further run, with no atom moved. All the others leave it out.", "The hull is built from a list of measured and predicted phases of these elements, in the same method. Most of those were relaxed by a learned potential and then loosely by DFT, which in a few left the potential's cell as it was.", "The states at the Fermi level are averaged over about 0.1 eV.", "A label such as Sb1 counts that element's sites, in the structure's order.", "The formation energy is relative to rhombohedral Sb and trigonal Se."], "values": {"formation_energy_eV_per_atom": -0.181, "energy_above_hull_meV_per_atom": 95, "cohesive_energy_eV_per_atom": 2.92, "band_gap_eV": 0.0, "states_at_fermi_level_per_eV_per_atom": 0.19, "unenhanced_sommerfeld_coefficient_mJ_per_K2_per_mol_of_atoms": 0.45, "density_g_per_cm3": 5.85, "volume_Å3_per_atom": 27.63, "magnetic_order": "none", "formation_energy_with_spin_orbit_eV_per_atom": -0.176, "band_gap_with_spin_orbit_eV": 0.0, "states_at_fermi_level_with_spin_orbit_per_eV_per_atom": 0.2, "dimensions_of_bonding": 2, "is_polar": false, "nearest_neighbours_Å": {"Sb–Se": 2.67}, "neighbours": {"Sb1": "6 Se (4 at 2.87 and 2 at 3.06 Å) [SbSe₆ octahedron, angles 87 to 93°]", "Sb2": "6 Se at 2.67 to 3.20 Å [SbSe₆ octahedron, uneven bonds, angles 76 to 96°]", "Se1": "3 Sb (2 at 2.67 and 1 at 3.13 Å, the nearest two 96° apart)", "Se2": "6 Sb at 2.87 to 3.20 Å"}, "shortest_distances_of_other_pairs_Å": {"Sb–Sb": 3.96}, "lowest_mixture_of_other_formulas": [{"formula": "Sb2Se3", "space_group": "Pnma", "share_of_atoms": 0.952, "formation_energy_eV_per_atom": -0.289, "structure_is_from": "the Materials Project"}, {"formula": "Sb", "share_of_atoms": 0.048}], "energy_above_that_mixture_meV_per_atom": 95}, "structure": {"cell": {"a": 7.668, "b": 3.958, "c": 12.992, "beta": 101.18}, "sites": [["Sb", "2a", 0, 0, 0], ["Sb", "4i", 0.4705, 0, 0.2779], ["Se", "4i", 0.1463, 0, 0.3917], ["Se", "4i", 0.2938, 0, 0.8706]], "relaxed_in": "r²SCAN+rVV10", "before_relaxation": {"source": "a calculated one from the Alexandria database", "space_group": "C2/m", "cell": {"a": 7.555, "b": 4.078, "c": 13.725, "beta": 102.43}, "sites": [["Sb", "2a", 0, 0, 0], ["Sb", "4i", 0.4658, 0, 0.2677], ["Se", "4i", 0.1559, 0, 0.3741], ["Se", "4i", 0.2872, 0, 0.8767]]}}, "notes_on_the_results": {"notes": ["DFT reaches this structure both by itself and after a learned potential has taken the relaxation's first steps. No distortion of lower symmetry was looked for, except any that an order of spins or orbitals brings, so the crystal may be unstable against one.", "Through its 6 Se, Sb1 shares edges with 12 Sb, and corners with 6 Sb (Sb–Se–Sb 172 to 174°). Through its 6 Se, Sb2 shares edges with 9 Sb, and corners with 3 Sb (Sb–Se–Sb 172 to 174°).", "The strongest bonds, judged by their lengths, form layers, and the shortest contact between those is Se–Se at 3.55 Å.", "Another structure of this formula, one built by analogy with a form of Bi₃Se₄, in space group R-3m, lies 9 meV per atom above the crystal.", "No lower state came from starting with parallel or opposed spins."]}, "run_times": {"relaxation_and_ground_state": ["The learned potential PET-MAD, first guess at the structure, which DFT may not use (7 atoms): 14 s on 4 vCPUs (AMD EPYC).", "r²SCAN+rVV10 single point, 9 runs: from 8 s (7 atoms, 192 k-points, light settings) to 26 s (14 atoms, 96 k-points, spin-polarised, light settings) on 4 vCPUs, summing to 2.3 min.", "r²SCAN+rVV10 single point (14 atoms, 96 k-points, spin-polarised, light settings): 3 s on one H100 GPU.", "r²SCAN+rVV10 relaxation, 4 runs (7 atoms): from 12 s (96 k-points, 9 steps) to 1.7 min (507 k-points, 8 steps) on 4 vCPUs, summing to 3.1 min.", "r²SCAN+rVV10 single point with band energies (7 atoms, 225 k-points, bands at 356 k-points): 10 s on 16 vCPUs (AMD EPYC).", "r²SCAN+rVV10 single point with density of states (7 atoms, 120 k-points, 960-point k-mesh for the density of states): 16 s on 4 vCPUs (AMD EPYC 9R45).", "r²SCAN+rVV10+SOC single point with density of states (7 atoms, 120 k-points, 960-point k-mesh for the density of states): 17 s on 16 vCPUs (AMD EPYC).", "Together these used 31 vCPU-minutes and 3 s of an H100."]}}